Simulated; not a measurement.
{"series": "A molecule breaks one of a surface atom's bonds (the etchant: HF; the proton's relay: H₂O; the surface: α-cristobalite SiO₂(101) with 4.9 single silanols per nm²; the site: 1; the bond: to OH; the atom's end groups: (OH); the atom's bonds to the solid: 3)", "what_changes": "the reacting element", "about": "These values are gathered from the members' own records, and the series may have further members that aren't given here. A pair of members is compared in the methods that have both. The methods disagree on it if two put it in opposite orders, each by more than any stated margin, and it's otherwise too close to tell if one is within that margin. Signs are counted likewise. A percentage is null where the mean size is within the margin. Agreement between methods doesn't show that they're right.", "quantities": [{"quantity": "the barrier from the lowest earlier minimum on the surface to the saddle, in eV", "methods_and_checks": ["Plane-wave PAW DFT on slabs in VASP 6.6.1, with no zero-point terms. A learned potential proposed the structures, r²SCAN+rVV10 converged them, and any other method is a single point on those. Where 17 saddles from the same search were set against experiments, mostly for small molecules on silicon and metals, r²SCAN+rVV10's energy from the gas was off by 0.38 eV on average (70% of their mean size), and too low in 16. Against seven measured activation energies of eliminations from silanes, halodisilanes and germanes in the gas, r²SCAN+rVV10 with zero-point terms was off by 0.18 eV on average (8%), and missed our mark on the changes between like reactions (0.28 eV off, or about 100% of their mean size). On those molecules ωB97M-V (7%) and CCSD(T) (5%) met our marks. The highest step of one atom's removal didn't predict the measured activation energies of eight whole etches of Si and SiO₂, and missed our mark. Three of those, all by halogens or their atoms, had a stage for which no path to a stable product was found, and the other five were off by 0.8 eV on average (about 80%). These checks, and any counts of repeated searches, are from calculations in our DFT code, another code. The quickest 26 of 28 steps that were searched afresh in both codes had the same sort of outcome, though in one a search found only a part of the path. Their r²SCAN+rVV10 barriers and other energies differed by a mean 0.018 eV (under 2%), and by at most 0.05 eV but for two reaction energies (0.13 and 0.28 eV), whose searches probably found different products. The other 2 weren't compared. RPBE has no dispersion term, so can put a state that dispersion binds, as it does a large adsorbed molecule, far too high. The methods' agreement is therefore also counted without it. A value “on a cluster” is a hybrid's on the slab, corrected to the named method on a cluster that is cut from it, and so isn't independent of that hybrid's."]}, {"quantity": "the largest rise on the whole way from the reactants to the products, any desorption included, in eV", "methods_and_checks": ["Plane-wave PAW DFT on slabs in VASP 6.6.1, with no zero-point terms. A learned potential proposed the structures, r²SCAN+rVV10 converged them, and any other method is a single point on those. Where 17 saddles from the same search were set against experiments, mostly for small molecules on silicon and metals, r²SCAN+rVV10's energy from the gas was off by 0.38 eV on average (70% of their mean size), and too low in 16. Against seven measured activation energies of eliminations from silanes, halodisilanes and germanes in the gas, r²SCAN+rVV10 with zero-point terms was off by 0.18 eV on average (8%), and missed our mark on the changes between like reactions (0.28 eV off, or about 100% of their mean size). On those molecules ωB97M-V (7%) and CCSD(T) (5%) met our marks. The highest step of one atom's removal didn't predict the measured activation energies of eight whole etches of Si and SiO₂, and missed our mark. Three of those, all by halogens or their atoms, had a stage for which no path to a stable product was found, and the other five were off by 0.8 eV on average (about 80%). These checks, and any counts of repeated searches, are from calculations in our DFT code, another code. The quickest 26 of 28 steps that were searched afresh in both codes had the same sort of outcome, though in one a search found only a part of the path. Their r²SCAN+rVV10 barriers and other energies differed by a mean 0.018 eV (under 2%), and by at most 0.05 eV but for two reaction energies (0.13 and 0.28 eV), whose searches probably found different products. The other 2 weren't compared. RPBE has no dispersion term, so can put a state that dispersion binds, as it does a large adsorbed molecule, far too high. The methods' agreement is therefore also counted without it. A value “on a cluster” is a hybrid's on the slab, corrected to the named method on a cluster that is cut from it, and so isn't independent of that hybrid's."]}, {"quantity": "the saddle's energy from the gas, in eV", "methods_and_checks": ["Plane-wave PAW DFT on slabs in VASP 6.6.1, with no zero-point terms. A learned potential proposed the structures, r²SCAN+rVV10 converged them, and any other method is a single point on those. Where 17 saddles from the same search were set against experiments, mostly for small molecules on silicon and metals, r²SCAN+rVV10's energy from the gas was off by 0.38 eV on average (70% of their mean size), and too low in 16. Against seven measured activation energies of eliminations from silanes, halodisilanes and germanes in the gas, r²SCAN+rVV10 with zero-point terms was off by 0.18 eV on average (8%), and missed our mark on the changes between like reactions (0.28 eV off, or about 100% of their mean size). On those molecules ωB97M-V (7%) and CCSD(T) (5%) met our marks. The highest step of one atom's removal didn't predict the measured activation energies of eight whole etches of Si and SiO₂, and missed our mark. Three of those, all by halogens or their atoms, had a stage for which no path to a stable product was found, and the other five were off by 0.8 eV on average (about 80%). These checks, and any counts of repeated searches, are from calculations in our DFT code, another code. The quickest 26 of 28 steps that were searched afresh in both codes had the same sort of outcome, though in one a search found only a part of the path. Their r²SCAN+rVV10 barriers and other energies differed by a mean 0.018 eV (under 2%), and by at most 0.05 eV but for two reaction energies (0.13 and 0.28 eV), whose searches probably found different products. The other 2 weren't compared. RPBE has no dispersion term, so can put a state that dispersion binds, as it does a large adsorbed molecule, far too high. The methods' agreement is therefore also counted without it. A value “on a cluster” is a hybrid's on the slab, corrected to the named method on a cluster that is cut from it, and so isn't independent of that hybrid's."]}, {"quantity": "the adsorption energy, in eV", "methods_and_checks": ["Plane-wave PAW DFT on slabs in VASP 6.6.1, with no zero-point terms. A learned potential proposed the structures, r²SCAN+rVV10 converged them, and any other method is a single point on those. Where 17 saddles from the same search were set against experiments, mostly for small molecules on silicon and metals, r²SCAN+rVV10's energy from the gas was off by 0.38 eV on average (70% of their mean size), and too low in 16. Against seven measured activation energies of eliminations from silanes, halodisilanes and germanes in the gas, r²SCAN+rVV10 with zero-point terms was off by 0.18 eV on average (8%), and missed our mark on the changes between like reactions (0.28 eV off, or about 100% of their mean size). On those molecules ωB97M-V (7%) and CCSD(T) (5%) met our marks. The highest step of one atom's removal didn't predict the measured activation energies of eight whole etches of Si and SiO₂, and missed our mark. Three of those, all by halogens or their atoms, had a stage for which no path to a stable product was found, and the other five were off by 0.8 eV on average (about 80%). These checks, and any counts of repeated searches, are from calculations in our DFT code, another code. The quickest 26 of 28 steps that were searched afresh in both codes had the same sort of outcome, though in one a search found only a part of the path. Their r²SCAN+rVV10 barriers and other energies differed by a mean 0.018 eV (under 2%), and by at most 0.05 eV but for two reaction energies (0.13 and 0.28 eV), whose searches probably found different products. The other 2 weren't compared. RPBE has no dispersion term, so can put a state that dispersion binds, as it does a large adsorbed molecule, far too high. The methods' agreement is therefore also counted without it. A value “on a cluster” is a hybrid's on the slab, corrected to the named method on a cluster that is cut from it, and so isn't independent of that hybrid's."], "members": [{"member": "Ge", "note": "Its own record lists a doubt.", "r²SCAN+rVV10": -1.37, "CCSD(T) on a cluster": -1.15, "HSE06-D3(BJ)": -1.27, "rev-vdW-DF2": -1.27, "RPBE": -0.75, "ωB97M-V on a cluster": -1.21}, {"member": "Hf", "note": "Its own record lists a doubt.", "r²SCAN+rVV10": -1.75, "HSE06-D3(BJ)": -1.59, "rev-vdW-DF2": -1.57, "RPBE": -0.97, "ωB97M-V on a cluster": -1.68}, {"member": "Sn", "note": "Its own record lists a doubt. Its path starts with one bond already parted, for which no saddle was located.", "r²SCAN+rVV10": -1.75, "CCSD(T) on a cluster": -1.41, "HSE06-D3(BJ)": -1.51, "rev-vdW-DF2": -1.54, "RPBE": -0.82, "ωB97M-V on a cluster": -1.53}, {"member": "Ti", "note": "Its own record lists a doubt. Its path starts with one bond already parted, for which no saddle was located.", "r²SCAN+rVV10": -1.56, "CCSD(T) on a cluster": -1.35, "HSE06-D3(BJ)": -1.37, "rev-vdW-DF2": -1.39, "RPBE": -0.66, "ωB97M-V on a cluster": -1.37}, {"member": "Zr", "note": "Its own record lists a doubt. Its path starts with one bond already parted, for which no saddle was located.", "r²SCAN+rVV10": -1.45, "CCSD(T) on a cluster": -1.22, "HSE06-D3(BJ)": -1.23, "rev-vdW-DF2": -1.25, "RPBE": -0.58, "ωB97M-V on a cluster": -1.29}], "agreement": {"margin": 0.03, "all methods but CCSD(T) on a cluster and RPBE and ωB97M-V on a cluster": {"on_each_member's_sign": {"agree": 5, "disagree": 0}, "on_each_pair's_order": {"agree": 8, "disagree": 1, "too_close_to_tell": 1}}, "all methods": {"on_each_member's_sign": {"agree": 5, "disagree": 0}, "on_each_pair's_order": {"agree": 7, "disagree": 2, "too_close_to_tell": 1}}, "HSE06-D3(BJ) against r²SCAN+rVV10": {"on_each_member's_sign": {"agree": 5, "disagree": 0}, "on_each_pair's_order": {"agree": 8, "disagree": 1, "too_close_to_tell": 1}, "mean_difference": 0.182, "mean_absolute_difference_as_percent_of_the_mean_size": 11.5, "mean_absolute_difference_in_changes_between_members_as_percent_of_their_mean_size": 32.1}, "rev-vdW-DF2 against r²SCAN+rVV10": {"on_each_member's_sign": {"agree": 5, "disagree": 0}, "on_each_pair's_order": {"agree": 8, "disagree": 0, "too_close_to_tell": 2}, "mean_difference": 0.172, "mean_absolute_difference_as_percent_of_the_mean_size": 10.9, "mean_absolute_difference_in_changes_between_members_as_percent_of_their_mean_size": 23.6}, "RPBE against r²SCAN+rVV10": {"on_each_member's_sign": {"agree": 5, "disagree": 0}, "on_each_pair's_order": {"agree": 7, "disagree": 2, "too_close_to_tell": 1}, "mean_difference": 0.82, "mean_absolute_difference_as_percent_of_the_mean_size": 52.0, "mean_absolute_difference_in_changes_between_members_as_percent_of_their_mean_size": 69.8}, "ωB97M-V on a cluster against r²SCAN+rVV10": {"on_each_member's_sign": {"agree": 5, "disagree": 0}, "on_each_pair's_order": {"agree": 9, "disagree": 0, "too_close_to_tell": 1}, "mean_difference": 0.16, "mean_absolute_difference_as_percent_of_the_mean_size": 10.2, "mean_absolute_difference_in_changes_between_members_as_percent_of_their_mean_size": 31.1}, "CCSD(T) on a cluster against r²SCAN+rVV10": {"on_each_member's_sign": {"agree": 4, "disagree": 0}, "on_each_pair's_order": {"agree": 6, "disagree": 0}, "mean_difference": 0.25, "mean_absolute_difference_as_percent_of_the_mean_size": 16.3, "mean_absolute_difference_in_changes_between_members_as_percent_of_their_mean_size": 32.0}}}, {"quantity": "the reaction energy, in eV", "methods_and_checks": ["Plane-wave PAW DFT on slabs in VASP 6.6.1, with no zero-point terms. A learned potential proposed the structures, r²SCAN+rVV10 converged them, and any other method is a single point on those. Where 17 saddles from the same search were set against experiments, mostly for small molecules on silicon and metals, r²SCAN+rVV10's energy from the gas was off by 0.38 eV on average (70% of their mean size), and too low in 16. Against seven measured activation energies of eliminations from silanes, halodisilanes and germanes in the gas, r²SCAN+rVV10 with zero-point terms was off by 0.18 eV on average (8%), and missed our mark on the changes between like reactions (0.28 eV off, or about 100% of their mean size). On those molecules ωB97M-V (7%) and CCSD(T) (5%) met our marks. The highest step of one atom's removal didn't predict the measured activation energies of eight whole etches of Si and SiO₂, and missed our mark. Three of those, all by halogens or their atoms, had a stage for which no path to a stable product was found, and the other five were off by 0.8 eV on average (about 80%). These checks, and any counts of repeated searches, are from calculations in our DFT code, another code. The quickest 26 of 28 steps that were searched afresh in both codes had the same sort of outcome, though in one a search found only a part of the path. Their r²SCAN+rVV10 barriers and other energies differed by a mean 0.018 eV (under 2%), and by at most 0.05 eV but for two reaction energies (0.13 and 0.28 eV), whose searches probably found different products. The other 2 weren't compared. RPBE has no dispersion term, so can put a state that dispersion binds, as it does a large adsorbed molecule, far too high. The methods' agreement is therefore also counted without it. A value “on a cluster” is a hybrid's on the slab, corrected to the named method on a cluster that is cut from it, and so isn't independent of that hybrid's."], "members": [{"member": "Ge", "note": "Its own record lists a doubt.", "r²SCAN+rVV10": -0.09, "CCSD(T) on a cluster": -0.08, "HSE06-D3(BJ)": -0.09, "rev-vdW-DF2": -0.07, "RPBE": -0.23, "ωB97M-V on a cluster": -0.1}, {"member": "Hf", "note": "Its own record lists a doubt.", "r²SCAN+rVV10": -0.48, "HSE06-D3(BJ)": -0.48, "rev-vdW-DF2": -0.47, "RPBE": -0.66, "ωB97M-V on a cluster": -0.49}, {"member": "Sn", "note": "Its own record lists a doubt.", "r²SCAN+rVV10": -0.09, "CCSD(T) on a cluster": -0.08, "HSE06-D3(BJ)": -0.09, "rev-vdW-DF2": -0.07, "RPBE": -0.25, "ωB97M-V on a cluster": -0.11}, {"member": "Ti", "note": "Its own record lists a doubt.", "r²SCAN+rVV10": -0.4, "CCSD(T) on a cluster": -0.36, "HSE06-D3(BJ)": -0.4, "rev-vdW-DF2": -0.39, "RPBE": -0.58, "ωB97M-V on a cluster": -0.41}, {"member": "Zr", "note": "Its own record lists a doubt.", "r²SCAN+rVV10": -0.51, "CCSD(T) on a cluster": -0.49, "HSE06-D3(BJ)": -0.51, "rev-vdW-DF2": -0.5, "RPBE": -0.69, "ωB97M-V on a cluster": -0.53}], "agreement": {"margin": 0.03, "all methods but CCSD(T) on a cluster and RPBE and ωB97M-V on a cluster": {"on_each_member's_sign": {"agree": 5, "disagree": 0}, "on_each_pair's_order": {"agree": 8, "disagree": 0, "too_close_to_tell": 2}}, "all methods": {"on_each_member's_sign": {"agree": 5, "disagree": 0}, "on_each_pair's_order": {"agree": 8, "disagree": 0, "too_close_to_tell": 2}}, "HSE06-D3(BJ) against r²SCAN+rVV10": {"on_each_member's_sign": {"agree": 5, "disagree": 0}, "on_each_pair's_order": {"agree": 8, "disagree": 0, "too_close_to_tell": 2}, "mean_difference": 0.0, "mean_absolute_difference_as_percent_of_the_mean_size": 0.0, "mean_absolute_difference_in_changes_between_members_as_percent_of_their_mean_size": 0.0}, "rev-vdW-DF2 against r²SCAN+rVV10": {"on_each_member's_sign": {"agree": 5, "disagree": 0}, "on_each_pair's_order": {"agree": 8, "disagree": 0, "too_close_to_tell": 2}, "mean_difference": 0.014, "mean_absolute_difference_as_percent_of_the_mean_size": 4.5, "mean_absolute_difference_in_changes_between_members_as_percent_of_their_mean_size": 2.4}, "RPBE against r²SCAN+rVV10": {"on_each_member's_sign": {"agree": 5, "disagree": 0}, "on_each_pair's_order": {"agree": 8, "disagree": 0, "too_close_to_tell": 2}, "mean_difference": -0.168, "mean_absolute_difference_as_percent_of_the_mean_size": 53.5, "mean_absolute_difference_in_changes_between_members_as_percent_of_their_mean_size": 8.1}, "ωB97M-V on a cluster against r²SCAN+rVV10": {"on_each_member's_sign": {"agree": 5, "disagree": 0}, "on_each_pair's_order": {"agree": 8, "disagree": 0, "too_close_to_tell": 2}, "mean_difference": -0.014, "mean_absolute_difference_as_percent_of_the_mean_size": 4.5, "mean_absolute_difference_in_changes_between_members_as_percent_of_their_mean_size": 2.4}, "CCSD(T) on a cluster against r²SCAN+rVV10": {"on_each_member's_sign": {"agree": 4, "disagree": 0}, "on_each_pair's_order": {"agree": 5, "disagree": 0, "too_close_to_tell": 1}, "mean_difference": 0.02, "mean_absolute_difference_as_percent_of_the_mean_size": 7.3, "mean_absolute_difference_in_changes_between_members_as_percent_of_their_mean_size": 6.4}}}]}